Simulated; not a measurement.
{"formula": "TiNb7", "space_group": "I4/mmm", "property": "plasma frequency and Fermi velocity", "method": {"name": "r²SCAN", "program": "The DFT code and BoltzTraP2 26.3.1", "known_error": "In our tests on 28 metals, its plasma frequencies missed the measured ones by 13% in the median and were mostly too high, most of all in the magnets Fe and FeSn, at 1.7 and 2.6 times the measured."}, "notes": ["BoltzTraP2 interpolated the bands from 851 irreducible k-points. The sums over the Fermi surface are at 300 K, without spin–orbit coupling. The plasma frequency is Drude's, unscreened. All electrons are taken to have one mean free path λ, which isn't calculated. Correlations that make electrons heavier are left out."], "structure": {"cell": {"a": 4.671, "c": 13.131}, "sites": [["Ti", "2a", 0, 0, 0], ["Nb", "2b", 0, 0, 0.5], ["Nb", "4e", 0, 0, 0.2472], ["Nb", "8g", 0, 0.5, 0.1259]], "relaxed_in": "r²SCAN", "starting_structure": "a calculated one from the Alexandria database"}, "values": {"plasma_frequency_eV": 6.34, "rms_fermi_velocity_1e5_m_per_s": 4.22, "resistivity_times_mean_free_path_1e-16_ohm_m2": 5.5, "lowest_plasma_frequency_eV": 5.67, "highest_plasma_frequency_eV": 6.65, "resistivity_times_mean_free_path_along_best_axis_1e-16_ohm_m2": 4.98, "resistivity_times_mean_free_path_along_worst_axis_1e-16_ohm_m2": 6.95}, "ground_state": {"method": "r²SCAN", "program": "dft", "energy_above_hull_meV_per_atom": 21, "magnetic_order": "none"}, "notes_on_the_results": {"notes": ["The plasma frequency is 6.65 eV in the ab plane and 5.67 along c, with a root mean square of 6.34. On their own k-mesh, these sums have 1.55 states per eV and atom at the Fermi level.", "The resistivity times λ is 4.98 × 10⁻¹⁶ Ω m² in the ab plane and 6.95 along c, with a harmonic mean of 5.50."]}, "run_times": {"this_property": ["r²SCAN single point with band energies, 2 runs (8 atoms, 288 k-points): 13 s (bands at 60 k-points) and 17 s (bands at 153 k-points) on 4 vCPUs (AMD EPYC).", "r²SCAN single point with band energies, 5 runs (8 atoms, 288 k-points): from 8 s (bands at 338 k-points) to 18 s (bands at 851 k-points) on 16 vCPUs (AMD EPYC), summing to 58 s.", "BoltzTraP2, band interpolation and Boltzmann transport, 4 runs (8 atoms, 10 bands): from 6 s (60 irreducible k-points) to 11 s (851 irreducible k-points) on 4 vCPUs (AMD EPYC), summing to 34 s.", "Together these used 20 vCPU-minutes."]}}